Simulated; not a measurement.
{"formula": "Sr5Au2Bi5", "space_group": "C2/m", "property": "orbital make-up of the electronic states", "method": {"name": "r²SCAN+rVV10, with Löwdin's projections of the states", "program": "our DFT code", "known_error": "In our tests on 61 crystals, our DFT code and VASP agreed within 0.05 eV on a centre and 1 point on a share nine times in ten, but another choice of orbitals often changes a share by 10 to 60% of itself, and typically moves a centre by 0.1 eV, or by 0.3 for an early metal's d and 0.7 for a metal's p."}, "notes": ["Our DFT code projects the states on free atoms' orbitals, made orthogonal by Löwdin's method, and our own script averages over energy, so counts and shares are approximate.", "A shell's centre is the mean energy of the middle 80% of its filled states, over all its element's atoms, and its marks are the means around their 10% and 90% points. Its count includes its share of the bonds, so a formally empty shell has one too.", "Energies are from the Fermi level, and states are counted down to −12 eV, or −17 for Bi 6s and Bi 6p. A shell may have gaps between its marks, so its centre is a mean and needn't be a level. Weight in a distant band can pull a mark far out, and the centre too.", "Densities of states are of both spins, and are converged to about 5%, except beside narrow peaks and in dips. Those at the Fermi level are averaged over about 0.1 eV, so beside a steep edge they take in its tail.", "The rest of the states lies in shells that aren't named, such as most elements' outer s, or in no orbital, as between the atoms. Most metals' empty p shells aren't projected on, so their neighbours' counts and shares take in part of that weight.", "The empty d shell of Sr is projected on for the shares, and not for the counts.", "The d shell of Sr is wide enough to take in part of the neighbours' states, so its weight at the Fermi level can be too high.", "These states are calculated without spin–orbit coupling, which would split Au 5d and Bi 6p."], "structure": {"cell": {"a": 17.237, "b": 4.735, "c": 12.807, "beta": 131.46}, "sites": [["Sr", "2a", 0, 0, 0], ["Sr", "4i", 0.1066, 0, 0.4093], ["Sr", "4i", 0.1929, 0, 0.8153], ["Au", "4i", 0.3616, 0, 0.7499], ["Bi", "2d", 0, 0.5, 0.5], ["Bi", "4i", 0.2545, 0, 0.3214], ["Bi", "4i", 0.4326, 0, 0.1411]], "relaxed_in": "r²SCAN+rVV10", "starting_structure": "a calculated one from the Alexandria database"}, "values": {"filled_shells": {"Au 5d": {"electrons_per_atom": 9.8, "centre_eV": -4.8, "lower_mark_eV": -5.3, "upper_mark_eV": -3.8}, "Bi 6s": {"electrons_per_atom": 1.8, "centre_eV": -10.91, "lower_mark_eV": -11.9, "upper_mark_eV": -8.0}, "Bi 6p": {"electrons_per_atom": 4.3, "centre_eV": -2.22, "lower_mark_eV": -4.9, "upper_mark_eV": -0.8}}, "states_at_the_fermi_level_per_eV_per_atom": 0.36, "mean_states_per_eV_per_atom_in_ranges_from_the_fermi_level": {"−1.5 to 0 eV": 0.49, "−0.3 to 0 eV": 0.31, "0 to 0.3 eV": 0.31, "0 to 1.5 eV": 0.38}, "shares_at_the_fermi_level_percent": {"Bi 6p": 60, "Sr 4d": 28, "Au 5d": 3, "Bi 6s": 2, "the rest": 8}, "states_at_the_fermi_level_per_eV_per_atom_of_its_element": {"Sr 4d": 0.24, "Au 5d": 0.057, "Bi 6s": 0.016, "Bi 6p": 0.52}}, "ground_state": {"method": "r²SCAN+rVV10", "program": "our DFT code", "energy_above_hull_meV_per_atom": 32, "magnetic_order": "none"}, "notes_on_the_results": {"notes": ["Within 1.5 eV of the Fermi level the density of states, per eV and atom and averaged over about 0.1 eV, is highest (1.05) at −1.30 eV. It stays above half of that from −2.78 to −0.98 eV, which reaches beyond those 1.5 eV. Within 1.5 eV of the Fermi level it is lowest (0.15) at +0.40 eV."]}, "run_times": {"this_property": ["Our DFT code, r²SCAN+rVV10 single point with density of states, 2 runs (12 atoms, 8×8×8 k-mesh, 15×15×15 k-mesh for the density of states): 5.6 to 5.7 min each on 16 vCPUs (AMD EPYC).", "Of these, the runs added for the analysis of the shells (methods run: r²SCAN+rVV10) used 89 vCPU-minutes.", "Of these, the runs added for the analysis of the Fermi level (methods run: r²SCAN+rVV10) used 91 vCPU-minutes.", "A calculation may also rest on runs that weren't added for it."]}}